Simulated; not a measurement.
{"fragment": "Al(C2H5)(acac)", "formula": "AlC7H12O2", "abbreviations": {"acac": "acetylacetonate, C5H7O2"}, "face": "RhAl(110)", "about": "Part of a network of reactions for the thermal atomic layer deposition of RhAl on itself. The slab was cut from the crystal at rev-vdW-DF2's lattice (a = 2.990 Å), and is 6.4 Å thick, with its lowest 50% of atoms held and Al and Rh outermost. In rev-vdW-DF2 it had the lowest surface energy of 8 endings of 5 low-index faces that aren't polar, each in its smallest cell, at chemical potentials midway between those of the film's equilibria with its two neighbouring solids. In rev-vdW-DF2's tests of this slab with Cl, CO and an adatom, a finer k-mesh than the energies' moved an energy of adsorption by up to 0.04 eV (2.3%), a wider cell (where the site was the same) by 0.009 eV (0.5%), and more held layers by 0.06 eV (3.7%), where the percentages are of those energies' mean size.", "method": "Plane-wave PAW DFT. rev-vdW-DF2 made the structures and vibrations, from starts that learned potentials proposed, and r²SCAN+rVV10, optB88-vdW and RPBE are single points on those structures. optB88-vdW is close kin to rev-vdW-DF2, so their agreement shows little, and RPBE has no dispersion, so it binds large fragments too weakly. A star marks what is adsorbed. Each fragment is alone in its cell on a clean face, where a film that grows is crowded and rough. Energies are electronic, with no zero-point energy unless they say so. The slab is Al56Rh56, with its lowest 56 atoms held, in a cell of 1.77 nm² by 25 Å, with a dipole correction. Its k-mesh is 2×2 shifted for structures and 2×2 shifted for energies, which are extrapolated from a Gaussian smearing of 0.2 eV. Each energy had a search for lower electronic states. rev-vdW-DF2's also tested for a magnet, and the other methods have spin only where it found one. Free molecules and solids were relaxed in rev-vdW-DF2 too, in cells and meshes of their own, and each method has one cutoff for them and the slab. Atoms count as bonded within 1.22 times the sum of their covalent radii plus 0.1 Å, and hollows of different stacking aren't told apart. Wavenumbers are with the slab held still, so by the reduced mass the stretch of a bond to one of its atoms is too low, by up to about half where that atom is much the lighter.", "search": "The learned potential PET-MAD relaxed 112 starts, which were made by docking it at random sites. It then tried 96 changes to the lowest. Another learned potential relaxed 144 more starts. DFT relaxed 4 of the proposed structures.", "known_errors": ["Against 9 binding energies of H, O and small molecules on Ru, Rh and Ir, derived from measurements, the mean absolute error was 0.33 eV (29% of the mean size) in rev-vdW-DF2, 0.49 (43%) in r²SCAN+rVV10, 0.33 (29%) in optB88-vdW and 0.29 (25%) in RPBE. In rev-vdW-DF2, all of them were too strong. RPBE's error is mostly that of NH₃ and two alkanes, which it binds too weakly or not at all. In rev-vdW-DF2, 7 differences between them of over 0.2 eV (0.61 on average) were 25% off, and 100% had the right sign. So rev-vdW-DF2 missed our pass mark (0.2 eV and 25%, with differences under 50% off and 85% right in sign). Trends between faces are barely tested. No measured case had a halogen, a precursor or a large ligand, or was on Mo or a compound.", "In all 26 whole reactions that were checked against tabulated enthalpies (of metal halides, carbonyls and RuO₄), all four methods put the way from the gaseous precursor to the film too far uphill, by a mean 1.6 to 1.9 eV a molecule (47% to 57% of the mean size). Their spread doesn't show this error, and how it's shared among the steps is unknown.", "A random 75 early fragments were searched again, about three times as hard and from another seed. In rev-vdW-DF2 that found a state over 0.1 eV lower (3% of a mean formation energy) in 6 of them, by at most 0.8 eV. The larger ones among them had had about 50 to 65 starts on PET-MAD, where later ones have 112."], "first_starts_that_became_something_else_on_PET-MAD": {"Al(cyclo[C(CH3)(O)C(CH3)(O)CH])(C2H5)*": 1}, "formation_energy_eV": {"reaction": "Al(solid) + 7 CH4(g) + 2 H2O(g) → Al(C2H5)(acac)* + 10 H2(g)", "rev-vdW-DF2": 2.91, "r²SCAN+rVV10": 3.41, "optB88-vdW": 2.6, "RPBE": 6.15, "range": "3.55 eV, 94% of their mean size (0.81 eV without RPBE)", "signs": "agree"}, "in_rev-vdW-DF2": {"bonded": "Al to 2 Al and 1 Rh; C to 1 Rh (×3); O to 1 Al (×2)", "bonds_to_the_slab_Å": {"Al1–Rh(s)": [2.5], "Al1–Al(s)": [2.76, 2.9], "C13–Rh(s)": [2.23], "O14–Al(s)": [1.95], "C15–Rh(s)": [2.25], "C17–Rh(s)": [2.24], "O22–Al(s)": [1.87]}, "own_bonds_Å": {"Al1–C2": 1.96, "C2–C5": 1.54, "C9–C13": 1.51, "Al1–O14": 1.88, "C13–O14": 1.42, "C13–C15": 1.43, "C15–C17": 1.48, "C17–C18": 1.52, "Al1–O22": 1.88, "C17–O22": 1.45}, "bader_charge_e": -0.51, "bader_charges_e": {"Al1": 2.24, "C2": -0.65, "C5": 0.03, "C9": 0.04, "C13": 0.38, "O14": -1.41, "C15": -0.09, "C17": 0.33, "C18": 0.04, "O22": -1.42}, "work_function_eV": {"clean": 5.02, "with_it": 4.55}, "d_band_centre_of_the_bonded_atoms_when_clean_eV": -1.62, "largest_move_of_a_slab_atom_Å": 0.24, "poses_and_their_eV_above_it_on_the_structures_mesh": [["Al to 2 Al and 1 Rh; C to 1 Rh (×3); O to 1 Al (×2)", 0.0], ["Al to 2 Al and 1 Rh; C to 1 Rh (×2); O to 1 Al (×2); C to 1 Al and 1 Rh", 0.02], ["Al to 2 Al and 1 Rh; C to 1 Rh (×3); O to 1 Al (×2)", 0.03]], "structure_Å": "Al1 0.00 0.00 2.11; C2 0.59 -0.66 3.86; H3 -0.03 -1.53 4.14; H4 0.36 0.13 4.60; C5 2.08 -1.03 3.92; H6 2.31 -1.87 3.23; H7 2.72 -0.19 3.62; H8 2.39 -1.35 4.92; C9 -3.64 1.79 2.81; H10 -4.09 2.79 2.85; H11 -4.37 1.09 2.36; H12 -3.44 1.44 3.84; C13 -2.34 1.79 2.04; O14 -1.81 0.47 1.99; C15 -1.52 2.96 2.05; H16 -1.99 3.83 2.50; C17 -0.05 3.07 1.92; C18 0.63 3.81 3.05; H19 0.21 4.82 3.17; H20 1.71 3.91 2.87; H21 0.49 3.25 4.00; O22 0.54 1.76 1.75; Al(s) 0.41 1.59 -0.11; Al(s) -2.13 -0.10 0.15; Rh(s) 0.32 -0.99 -0.17; Rh(s) -2.31 2.62 -0.03; Rh(s) 0.17 4.18 -0.02"}, "run_times": ["a search for a fragment's poses with the learned potential PET-MAD (134 atoms): 975 s on 16 vCPUs (Intel Xeon).", "relaxations with a learned potential, and not DFT (134 atoms): 33 s on one shared H100.", "rev-vdW-DF2 relaxation of a slab, 5 runs (112 to 134 atoms): 67 to 775 s each on 16 vCPUs (AMD EPYC, Intel Xeon).", "rev-vdW-DF2 single point on a slab, with a search for lower electronic states, 3 runs (112 to 134 atoms): 44 to 877 s each on 16 vCPUs (AMD EPYC, Intel Xeon).", "r²SCAN+rVV10 single point on a slab, with a search for lower electronic states, 2 runs (112 to 134 atoms): 173 to 207 s each on 16 vCPUs (AMD EPYC).", "optB88-vdW single point on a slab, with a search for lower electronic states, 2 runs (112 to 134 atoms): 47 to 58 s each on 16 vCPUs (AMD EPYC).", "RPBE single point on a slab, with a search for lower electronic states, 2 runs (112 to 134 atoms): 45 to 48 s each on 16 vCPUs (AMD EPYC).", "rev-vdW-DF2 force constants of an adsorbate by finite differences in the DFT code, 4 runs (134 atoms): 862 to 3,061 s each on 16 vCPUs (AMD EPYC, Intel Xeon)."]}